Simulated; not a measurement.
{"material": "amorphous SiO₂/largely crystalline HfO₂ with an oxide layer of 75% Sn and 25% Sc", "family": "dipole layers between amorphous silica and largely crystalline hafnia", "design": {"dopant": "Sc", "codopant": "Sn", "share": 75}, "added_cations_1e14_per_cm2": {"Sc": 1.81, "Sn": 5.44}, "method": "Learned potentials made this structure. NEP89 quenched the two films, and PET-MAD relaxed them, and then, with every mass set to 25 u, melted the middle of the stack at 5000 K, held it at 3200 K for 4.5 ps, cooled it to 1400 K in 9 ps and then to 100 K, and relaxed it. r²SCAN at 500 eV (PAW, Γ point, dipole correction) then relaxed it for up to 12 steps, towards 0.12 eV/Å. Atoms tagged 0 stayed where the potentials put them, and those tagged 2 moved as one body. The undoped stacks' and crystalline oxides' values were calculated beforehand in the DFT code, with the same PAW files. A threshold shift is the vacuum step of a blank, which is the same stack with a layer of HfO₂, less this stack's.", "check_against_measurements": "This method missed its check: for six elements, differences between mean shifts were 0.32 V off, where 0.25 was allowed and predicting no change gives 0.44. That supports a large change's direction, and not its size. The other quantities are unchecked. Measured with Sc alone, in other stacks: −0.05 V for a whole film of its oxide, with fixed charge taken out (Adachi et al., ECS Transactions 11(4), 157, 2007). No measured shift was compared for Sn.", "limits": "There is no silicon channel, gate metal or fixed charge, and the layer was put at the interface by hand. The potentials have no explicit long-range electrostatics. PET-MAD's energies favour large dipoles more than r²SCAN's do, so it probably exaggerates differences between layers. The slab's free faces can set its gap. The melt's height is fixed by an assumed volume for each oxide, which the added thickness mostly repeats.", "note": "This is one small glass. Its step scatters from glass to glass by 0.6 to 1.2 V, depending on the layer, so only the mean of many is a prediction. A state's shares are as the DFT code divides it among the atoms, and another division would give other shares.", "zero_of_the_shifts": "The blank only adds HfO₂ to HfO₂, which should shift nothing, yet its vacuum step lies 0.26 ± 0.05 V from that of the stack with no layer, for an unknown cause. So the zero of these shifts is unsure by about that much, and those from the blank were mostly more negative than the measured ones. This layer's mean shift is negative from the blank and positive from the stack with no layer, so the calculation doesn't show which way it moves a threshold.", "threshold_shift_of_all_cells_V": {"mean": -0.063, "standard_error": 0.071, "cells": 120, "mean_from_the_stack_with_no_layer": 0.221}, "r2SCAN": {"vacuum_step_hafnia_less_silica_eV": -1.913, "slab_gap_eV": 1.745, "highest_filled_state_shares": {"O": 0.96, "Si": 0.03, "Hf": 0.0, "Sn": 0.01, "Sc": 0.0}, "lowest_empty_state_shares": {"O": 0.48, "Si": 0.05, "Hf": 0.0, "Sn": 0.46, "Sc": 0.0}, "threshold_shift_V": 1.145, "largest_force_left_eV_per_angstrom": 0.793, "dopants": {"Sc": {"effective_coordination_number": 5.62, "oxygen_bond_angstrom": 2.124, "share_of_its_oxygens_on_Si": 0.42, "share_of_its_oxygens_on_Hf": 0.75}, "Sn": {"effective_coordination_number": 4.65, "oxygen_bond_angstrom": 2.007, "share_of_its_oxygens_on_Si": 0.79, "share_of_its_oxygens_on_Hf": 0.17}}, "Si_O_Si_bridges": 36, "oxygens_on_one_Si": 24, "O_O_bonds": 0}, "structure_from_the_learned_potentials": {"cell_angstrom": [10.5, 10.5, 29.0], "elements": "O Si Si O O Si Si O O Si O O O O O O Si Si O O O O O Si O O O O O Si O O Si Si Si O O O O O Si O Si O O Si O Si O O O O O O Si Si Si O Si O Si O O O O O Si Si Si O O O O O Hf O O O O O Hf O Hf O Hf O O O O Hf O O O O O Hf O Hf Hf O Hf O O Hf Hf O O O O Hf O O Hf O O Hf Hf O Hf Hf O Hf Hf O O O Hf O O O O Hf O Hf O O Hf Hf O O O O O O O Sn O Sc O O O Sn Sn O O O Sn O O O O Sn O Sc O Sn O", "tags": "10001001011011011111001100001111101001110010110010011001110010110010011122221221212122121122222112222121121211221221121211111121211221122211111111111111111111111111111", "positions_angstrom": [[0.885, 2.448, 10.722], [0.858, 0.258, 6.482], [0.683, 7.931, 6.134], [0.767, 7.976, 7.764], [6.661, 1.506, 13.234], [5.648, 7.048, 6.389], [1.409, 3.101, 6.547], [3.444, 1.435, 16.365], [6.904, 7.275, 5.337], [5.238, 2.28, 13.152], [0.26, 8.848, 15.044], [8.52, 2.298, 8.01], [4.088, 1.324, 13.775], [6.39, 9.037, 12.208], [2.857, 6.079, 7.854], [3.333, 1.788, 9.678], [3.065, 8.09, 10.876], [5.649, 9.216, 10.794], [3.176, 8.371, 12.437], [2.154, 9.014, 9.877], [10.346, 3.455, 6.289], [1.143, 9.414, 5.6], [8.795, 7.294, 13.99], [9.962, 8.937, 11.281], [4.306, 6.373, 5.733], [8.108, 4.556, 6.788], [7.948, 8.412, 7.421], [8.141, 2.042, 5.537], [8.754, 9.916, 11.582], [7.455, 2.486, 9.272], [9.632, 7.253, 11.102], [0.517, 5.691, 9.166], [2.686, 6.103, 16.502], [8.178, 8.204, 5.8], [7.484, 4.153, 16.348], [1.36, 10.481, 8.005], [1.685, 6.778, 5.606], [6.063, 1.648, 9.345], [6.587, 9.355, 9.449], [4.761, 0.062, 10.91], [8.206, 0.493, 6.09], [6.148, 6.028, 7.537], [9.681, 5.977, 10.023], [6.993, 0.261, 7.185], [4.624, 8.038, 10.382], [4.778, 1.559, 10.356], [1.627, 2.932, 8.134], [8.802, 3.104, 6.613], [10.077, 9.313, 9.696], [5.395, 8.51, 7.118], [6.852, 3.969, 9.039], [9.575, 4.854, 11.216], [2.485, 6.63, 10.533], [9.749, 0.4, 6.604], [2.838, 5.842, 6.26], [2.08, 2.801, 9.679], [4.003, 0.421, 15.123], [2.972, 9.757, 14.879], [6.639, 9.308, 7.854], [1.596, 1.596, 5.914], [9.236, 8.39, 15.147], [2.412, 4.269, 5.974], [5.48, 0.187, 15.799], [9.417, 1.476, 13.335], [9.667, 7.594, 5.611], [8.064, 9.692, 5.095], [2.164, 5.682, 9.308], [0.899, 9.18, 8.855], [7.376, 5.182, 8.105], [8.432, 6.031, 9.013], [8.48, 10.187, 18.1], [2.676, 4.283, 9.914], [4.573, 6.527, 22.093], [4.243, 8.277, 23.904], [3.095, 10.027, 23.478], [7.052, 4.777, 23.858], [9.081, 3.261, 18.918], [9.496, 8.28, 23.901], [7.095, 10.031, 21.898], [6.551, 1.678, 17.99], [0.431, 1.277, 22.372], [0.618, 6.779, 18.307], [5.688, 4.776, 22.38], [8.325, 8.356, 19.875], [3.098, 3.027, 23.476], [1.8, 4.783, 23.854], [3.214, 1.197, 19.803], [7.101, 6.521, 21.896], [3.316, 9.824, 18.148], [7.199, 10.119, 19.74], [4.571, 3.027, 22.085], [4.569, 10.03, 22.094], [9.822, 6.531, 22.088], [1.798, 1.277, 23.844], [9.496, 4.783, 23.905], [1.982, 9.997, 19.747], [3.165, 8.213, 20.11], [8.351, 6.528, 23.481], [5.686, 1.28, 22.383], [9.494, 1.273, 23.9], [8.349, 3.028, 23.486], [5.823, 6.702, 18.289], [1.845, 3.031, 21.892], [2.296, 3.041, 19.799], [2.403, 3.189, 16.469], [7.101, 3.028, 21.9], [3.847, 3.052, 18.268], [9.821, 3.031, 22.096], [0.736, 1.329, 20.238], [9.869, 1.282, 18.595], [9.815, 10.028, 22.083], [7.054, 8.277, 23.85], [10.228, 4.844, 18.164], [1.845, 10.024, 21.891], [1.85, 6.527, 21.892], [7.184, 2.868, 19.572], [7.159, 6.605, 19.776], [4.24, 1.282, 23.904], [4.554, 8.273, 18.67], [3.098, 6.526, 23.479], [3.27, 4.895, 19.873], [4.548, 1.014, 18.174], [1.968, 6.549, 19.791], [9.582, 4.034, 13.5], [0.725, 4.754, 20.118], [6.861, 5.34, 15.492], [0.436, 4.782, 22.377], [1.115, 2.788, 15.122], [1.802, 8.279, 23.848], [0.62, 9.043, 12.324], [0.64, 8.286, 20.301], [8.349, 10.027, 23.48], [7.052, 1.282, 23.859], [9.757, 8.33, 18.448], [5.852, 8.285, 20.311], [4.242, 4.773, 23.899], [0.435, 8.281, 22.373], [5.684, 8.279, 22.38], [8.769, 6.03, 18.845], [5.837, 1.282, 20.272], [6.149, 4.72, 20.191], [5.816, 9.793, 18.286], [6.703, 4.125, 17.795], [1.125, 2.879, 18.083], [9.157, 4.384, 16.431], [9.923, 5.98, 13.049], [3.815, 4.874, 16.239], [7.389, 0.652, 16.462], [1.229, 6.435, 13.399], [9.491, 1.379, 16.59], [8.26, 2.296, 10.644], [5.228, 5.617, 14.332], [9.634, 2.643, 15.053], [0.502, 9.995, 18.381], [8.169, 9.7, 14.889], [7.555, 2.678, 15.59], [9.749, 2.775, 11.814], [8.98, 7.904, 16.664], [2.747, 7.21, 15.412], [3.255, 6.668, 17.968], [5.215, 3.649, 13.953], [7.648, 10.363, 13.071], [8.428, 1.218, 20.078], [4.789, 4.912, 18.376], [4.936, 2.596, 11.58], [1.848, 8.363, 13.923], [1.425, 5.079, 16.751]]}, "structure_after_r2SCAN": {"cell_angstrom": [10.5, 10.5, 29.0], "elements": "O Si Si O O Si Si O O Si O O O O O O Si Si O O O O O Si O O O O O Si O O Si Si Si O O O O O Si O Si O O Si O Si O O O O O O Si Si Si O Si O Si O O O O O Si Si Si O O O O O Hf O O O O O Hf O Hf O Hf O O O O Hf O O O O O Hf O Hf Hf O Hf O O Hf Hf O O O O Hf O O Hf O O Hf Hf O Hf Hf O Hf Hf O O O Hf O O O O Hf O Hf O O Hf Hf O O O O O O O Sn O Sc O O O Sn Sn O O O Sn O O O O Sn O Sc O Sn O", "tags": "10001001011011011111001100001111101001110010110010011001110010110010011122221221212122121122222112222121121211221221121211111121211221122211111111111111111111111111111", "positions_angstrom": [[0.853, 2.39, 10.725], [0.858, 0.258, 6.482], [0.683, 7.931, 6.134], [0.767, 7.976, 7.764], [6.45, 1.484, 13.103], [5.648, 7.048, 6.389], [1.409, 3.101, 6.547], [3.406, 1.171, 16.253], [6.904, 7.275, 5.337], [4.974, 2.11, 13.017], [0.199, 8.543, 15.036], [8.52, 2.298, 8.01], [3.875, 1.096, 13.654], [6.234, 9.034, 12.231], [2.857, 6.079, 7.854], [3.252, 1.7, 9.573], [3.06, 8.032, 10.814], [5.609, 9.184, 10.756], [3.126, 8.299, 12.387], [2.14, 8.988, 9.881], [10.346, 3.455, 6.289], [1.143, 9.414, 5.6], [8.696, 7.125, 13.863], [9.864, 8.895, 11.229], [4.306, 6.373, 5.733], [8.108, 4.556, 6.788], [7.948, 8.412, 7.421], [8.141, 2.042, 5.537], [8.583, 9.75, 11.535], [7.407, 2.466, 9.223], [9.706, 7.194, 11.07], [0.519, 5.622, 9.12], [2.583, 5.729, 16.342], [8.178, 8.204, 5.8], [7.224, 3.97, 16.225], [1.36, 10.481, 8.005], [1.685, 6.778, 5.606], [5.997, 1.652, 9.269], [6.584, 9.338, 9.453], [4.696, 0.014, 10.81], [8.206, 0.493, 6.09], [6.148, 6.028, 7.537], [9.695, 5.934, 9.97], [6.993, 0.261, 7.185], [4.615, 7.976, 10.348], [4.697, 1.502, 10.234], [1.627, 2.932, 8.134], [8.802, 3.104, 6.613], [10.064, 9.328, 9.682], [5.395, 8.51, 7.118], [6.852, 3.969, 9.039], [9.569, 4.796, 11.165], [2.454, 6.581, 10.513], [9.749, 0.4, 6.604], [2.838, 5.842, 6.26], [2.045, 2.756, 9.666], [3.918, 0.152, 14.993], [2.88, 9.438, 14.895], [6.639, 9.308, 7.854], [1.596, 1.596, 5.914], [9.122, 8.219, 15.03], [2.412, 4.269, 5.974], [5.45, -0.155, 15.402], [9.181, 1.378, 13.213], [9.667, 7.594, 5.611], [8.064, 9.692, 5.095], [2.165, 5.624, 9.28], [0.899, 9.18, 8.855], [7.376, 5.182, 8.105], [8.424, 6.037, 9.011], [8.195, 9.92, 17.992], [2.65, 4.231, 9.94], [4.217, 6.262, 21.97], [3.887, 8.011, 23.781], [2.739, 9.762, 23.355], [6.696, 4.512, 23.734], [8.774, 3.002, 18.786], [9.14, 8.015, 23.778], [6.739, 9.765, 21.775], [6.252, 1.454, 17.86], [0.075, 1.012, 22.248], [0.305, 6.469, 18.152], [5.332, 4.511, 22.256], [8.005, 8.079, 19.724], [2.742, 2.762, 23.352], [1.444, 4.517, 23.731], [2.865, 0.959, 19.84], [6.745, 6.256, 21.773], [3.029, 9.658, 18.108], [6.894, 9.833, 19.625], [4.215, 2.762, 21.962], [4.213, 9.765, 21.97], [9.466, 6.266, 21.965], [1.442, 1.012, 23.721], [9.139, 4.517, 23.781], [1.657, 9.75, 19.658], [2.841, 7.94, 19.949], [7.995, 6.262, 23.358], [5.33, 1.014, 22.26], [9.137, 1.008, 23.776], [7.993, 2.763, 23.363], [5.462, 6.411, 18.2], [1.489, 2.766, 21.768], [1.936, 2.795, 19.728], [2.114, 2.779, 16.405], [6.745, 2.763, 21.777], [3.498, 2.76, 18.255], [9.465, 2.766, 21.973], [0.392, 1.087, 20.104], [9.556, 1.019, 18.484], [9.459, 9.762, 21.96], [6.698, 8.012, 23.727], [9.909, 4.594, 18.063], [1.489, 9.759, 21.768], [1.494, 6.262, 21.768], [6.916, 2.601, 19.458], [6.844, 6.36, 19.672], [3.884, 1.017, 23.78], [4.249, 8.044, 18.529], [2.741, 6.261, 23.356], [2.93, 4.701, 19.714], [4.265, 0.802, 18.3], [1.625, 6.316, 19.674], [9.59, 3.918, 13.456], [0.4, 4.483, 19.98], [6.584, 5.246, 15.358], [0.08, 4.516, 22.254], [0.864, 2.377, 15.05], [1.446, 8.014, 23.725], [0.498, 9.123, 12.3], [0.304, 8.02, 20.148], [7.993, 9.761, 23.357], [6.696, 1.016, 23.736], [9.482, 8.089, 18.334], [5.524, 8.048, 20.164], [3.886, 4.508, 23.775], [0.079, 8.016, 22.25], [5.328, 8.013, 22.256], [8.431, 5.726, 18.742], [5.488, 1.004, 20.114], [5.834, 4.437, 20.059], [5.533, 9.551, 18.111], [6.421, 3.915, 17.632], [0.816, 2.619, 17.959], [8.872, 4.241, 16.292], [9.894, 5.866, 12.97], [3.707, 4.434, 16.304], [7.132, 0.367, 16.387], [1.181, 6.368, 13.424], [9.145, 1.22, 16.495], [8.17, 2.218, 10.62], [4.786, 5.157, 14.717], [9.367, 2.469, 14.955], [0.214, 9.75, 18.25], [8.139, 9.567, 14.765], [7.272, 2.57, 15.386], [9.681, 2.71, 11.733], [8.776, 7.694, 16.513], [3.278, 6.475, 14.987], [2.904, 6.55, 17.688], [4.668, 3.516, 13.808], [7.53, 10.361, 13.014], [8.094, 0.954, 19.958], [4.534, 4.583, 18.409], [4.733, 2.535, 11.48], [1.683, 8.339, 13.722], [1.271, 4.804, 16.448]]}, "run_times": ["melt and quench of 2 cells with the learned potential PET-MAD, 64 runs (167 atoms): 2,119 to 5,516 s each on 4 vCPUs (AMD EPYC, Intel Xeon).", "r²SCAN relaxation, 127 runs (167 atoms): 116 to 1,240 s each on 16 vCPUs (AMD EPYC, Intel Xeon).", "HSE06 single point, 4 runs (167 atoms): 439 to 842 s each on 16 vCPUs (AMD EPYC, Intel Xeon)."]}